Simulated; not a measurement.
{"formula": "Cs2MgCrBr6", "space_group": "C2/m", "property": "magnetic ground state among collinear orders", "method": {"name": "r²SCAN+U+rVV10 (U = 1 eV on Cr)", "program": "dft", "known_error": "On oxides and halides with a U in our tests, it told rightly whether a magnet has a net moment or is an antiferromagnet in 158 of 184, missed measured ordered moments by 0.3 μB on average, and gave an order to 10 of 11 that really have none. Its competing phases and elements may have used any of our builds. Put on one zero, their energies agreed within 0.13 meV per atom in nine of ten, but about one magnetic run in fifty ended in another state."}, "notes": ["The moments are spins alone, and a site's is that within a sphere whose radius is about 0.4 of its atom's shortest bond.", "In our tests on five chlorides and bromides, the gap in r²SCAN with a U was up to 1.5 eV too narrow.", "With a U, an order of the d orbitals can distort a crystal far more than it really does."], "caution": "Some of these results are doubtful; see the notes after them.", "structure": {"cell": {"a": 13.278, "b": 7.484, "c": 13.292, "beta": 108.13}, "sites": [["Cs", "4i", 0.1293, 0, 0.3719], ["Cs", "4i", 0.2917, 0, 0.8743], ["Mg", "2a", 0, 0, 0], ["Mg", "2d", 0, 0.5, 0.5], ["Cr", "4i", 0.4176, 0, 0.2424], ["Br", "4i", 0.1962, 0, 0.1164], ["Br", "4i", 0.3682, 0, 0.6144], ["Br", "8j", 0.0428, 0.256, 0.875], ["Br", "8j", 0.1183, 0.2599, 0.6343]], "relaxed_in": "r²SCAN+U+rVV10 (U = 1 eV on Cr)", "starting_structure": "a calculated one from the Alexandria database"}, "values": {"magnetic_order": "ferromagnetic", "kind_of_order_is_decided_in_this_method": false, "net_moment_μB_per_formula_unit": 4.0, "magnetisation_T": 0.15, "site_moments_μB": {"Cr": 3.58}, "list_of_orders": [{"order": "spins opposed in all of the Cr–Cr pairs at 6.51 Å, none at 7.42 Å and none at 7.48 Å", "energy_meV_per_magnetic_atom": -0.2}, {"order": "parallel spins", "energy_meV_per_magnetic_atom": 0}, {"order": "spins opposed in all of the Cr–Cr pairs at 6.51 Å, all at 7.42 Å and none at 7.48 Å", "energy_meV_per_magnetic_atom": 1.6}, {"order": "spins opposed in none of the Cr–Cr pairs at 6.51 Å, all at 7.42 Å and none at 7.48 Å", "energy_meV_per_magnetic_atom": 1.8}]}, "ground_state": {"method": "r²SCAN+U+rVV10", "program": "dft", "energy_above_hull_meV_per_atom": 19}, "notes_on_the_results": {"notes": ["By their coarse meshes of k-points, the list's energies can be several meV off.", "The crystal's relaxation began in space group R-3m with 20 atoms in the primitive cell, and didn't keep that symmetry.", "The magnetic order is undecided, since the lowest states are too close to rank with confidence. One of them has opposed spins and no net moment, and the values are for another.", "No state is clearly lower than this one, of those found from 12 collinear starts. The list's distances and energies, per Cr, are from rougher runs with fewer k-points, on the structure relaxed from parallel spins. With the full k-points, and relaxed only where that promised a gain, the best other state lies 0.2 meV per Cr lower. That is so slight that parallel spins are shown by convention. In the rougher runs, an opposed order at +1.9 meV per Cr has a gap in r²SCAN+U+rVV10 that is 0.30 eV wider than parallel spins'. The list leaves out further states, from +1.9 up.", "The electrons with a U may settle in several states, and this is the lowest that a search found in this cell. The orbitals with a U have less symmetry than the starting structure, and the atoms were free to follow. A run that starts from free atoms' orbitals, with high parallel spins, ends instead in a metal. That lies 11 meV per atom above the lowest state that a search of the orbitals finds, with both on a starting guess that a learned potential had relaxed and DFT hadn't."]}}